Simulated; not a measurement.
{"what": "The least recoil energy that knocks Si off a surface, as in sputtering and in the ion step of plasma atomic layer etching", "surface": "a rearranged form of amorphous SiO₂ with free OH, then modified (added HCl: 1 in the cell, or 0.7 per nm²)", "kick": "It's given to the Si atom, and not to the ligands that hang on it, along the outward normal.", "series": "Other records change the material, its ending, the modifier, its coverage, the kicked atoms or the angle.", "method": "Born–Oppenheimer molecular dynamics in plane-wave PAW DFT, with r²SCAN in VASP, a cutoff of 400 eV and no dipole correction. It has Γ alone, Gaussian smearing of 0.08 eV, whose free energy it follows, and the PAW files Cl, H, O and Si.", "search": "The kicked atoms are given one common velocity, and the rest start still, at 0 K. Velocity Verlet moves them on VASP's forces, with no thermostat and a time step that keeps each move under about 0.1 Å. As bonds stretch, the electrons are solved again from spin-polarised starts, and a lower state is taken. A trial near the threshold then goes back to about where that state became the lower. The energy that it still gains is added to the outward motion of the kicked atoms and their ligands. A trial ends once the leading atom has turned back, or has come clear, with whatever it carries, by 2.5 Å more than the covalent radii's sum and at least 4 Å, or by 0.8 Å less once it's over the whole slab and pulled by under 0.2 eV/Å. One that does neither in 1.6 ps or 700 steps, or that nears the slab's next image, counts as not leaving. One that is clear counts as leaving if it has energy to spare. That is its kinetic energy along the normal, less the binding that remains and the numerical drift of the total energy, of which a hot molecule, or one with atoms that weren't kicked, is charged only its rise's share. The binding comes from the slab and the fragment calculated apart, each neutral and as it stands. Kicks are tried until one that takes it off and one that doesn't lie within 6%. That assumes that a stronger kick never does less, which can fail where the atom runs into others or can take them with it. Where that seemed likely, a weaker kick was tried too.", "limits": "This is one site and one direction, and counts only the first flight. What leaves is taken to be neutral, and the electrons stay in their lowest state that was found. Their total spin is free to change, which a real flight may be too quick for, and would then cost more. There are no vibrations, which would spread the threshold, and no spin–orbit coupling, which would lower it for a heavy open-shell atom. It isn't the ion energy at which sputtering begins, since an ion passes on only part of its energy, and that has to be turned outwards.", "check_against_measurements": "Three thresholds in r²SCAN were checked against electron-beam damage. A threshold's largest part is the energy to free an atom, which was checked by 24 elements' cohesive energies, without zero-point or spin–orbit terms. In r²SCAN those are a mean of 0.36 eV (6%) off, and the differences between elements 0.51 eV (25%), of which 94% have the right sign. The three thresholds meet the marks that were set beforehand, and those differences miss theirs, of 20%. Neither check has a surface of this sort, so it's unchecked.", "slab": "ClH₉O₅₈Si₂₉, over 145 Å². The slab was cut from a glass that the learned potential PET-MAD-S 1.6 quenched from the melt, and that r²SCAN+rVV10 relaxed to zero stress. Its lower part is held, and the cut bonds there are capped with H or OH. That potential chose which silanols to condense, and annealed the top, and r²SCAN+rVV10 then chose among several forms. This is one patch of 1.5 nm² of one glass, whose sites differ from each other and from other patches'. It has strained small rings, and hollows about 5 Å deep. Its two silanols are a vicinal pair, with no hydrogen bond. One top Si is strongly flattened, and may be unusually reactive. All that, and any count in its name, describes the surface as it was first made. A further search with nothing added, on learned potentials and then in DFT, found a rearranged form, which is the start here. Its energy against the first, in eV a cell, is -2.41 in r²SCAN+rVV10, -2.19 in RPBE and -2.13 in rev-vdW-DF2. Back bonds broken: 4 Si–O. New ones: 4 Si–O. Pairs of tetrahedra that share an edge, which may be unusually reactive: 1, against 0 at first. A real surface needn't have this form. The modified layer is the lowest, in r²SCAN+rVV10 in our DFT code, of those that learned potentials proposed after 3,380 trial structures. A plasma leaves a layer that is less ordered, and often thicker. Its lattice is r²SCAN+rVV10's, from our DFT code. Its free atoms were relaxed in r²SCAN in VASP, to a largest force of 0.03 eV/Å.", "threshold_in_r²SCAN": {"eV": 21.8, "between_eV": [21.7, 22.73], "found": "where the spare energy vanishes, by interpolation", "the_Si_leaves_just_above_it_as": "SiO"}, "the_kicked_atoms": {"about": "In r²SCAN, before the kick. Bonds are judged by distance, up to 1.25 times the covalent radii's sum, but none is counted between a compound's cations, and only one for an H on a non-metal. Bader's charges scatter by about 0.1 e between like atoms.", "kicked_mass_Da": 28.1, "depth_of_the_Si_under_the_highest_atom_Å": 1.54, "bonds_to_the_rest_Å": {"Si–O": [1.61, 1.65, 1.65], "Si–Cl": [2.02]}, "in_the_way": "Going straight, a kicked Si would pass 1.63 Å from Cl 93. They're 2.02 Å apart at rest, and their covalent radii sum to 2.13. So it probably has to squeeze past, and the threshold may not be a measure of its bonds alone.", "Bader_charges_e": {"the_kicked_Si": 3.15, "mean_of_the_atoms_that_hold_it": {"Cl": -0.75, "O": -1.61}}, "the_slab's_gap_on_these_k_points_eV": 6.35}, "frozen_removal_energy": {"about": "The energy to take the kicked atoms far away with every atom frozen, theirs and the slab's, as single points on the r²SCAN structure. The slab and the free atoms are each neutral, and each the lowest that a few starting spins led to. The other methods start from r²SCAN's electronic states, and only rVV10 has long-range dispersion. Nothing relaxes, so it's more than a desorption energy.", "eV": {"r²SCAN": 19.58, "r²SCAN+rVV10": 19.71, "PBEsol": 19.99, "RPBE": 18.23, "HSE06": 19.56}, "the_methods": "agree that it costs energy", "spread_eV": 1.76, "spread_%_of_r²SCAN's": 9.0, "moments_in_r²SCAN_μB": {"free Si": 2, "the slab that is left": 4.0}}, "trials_in_r²SCAN": [{"kick_eV": 18.03, "outcome": "the Si turned back", "after_fs": 83, "steps_calculated": 64, "highest_rise_of_its_centre_with_any_ligands_still_near_it_Å": 2.71, "gained_by_changes_of_spin_state_eV": 0.06, "drift_of_the_total_energy_%_of_the_kick": 0.7}, {"kick_eV": 21.7, "outcome": "SiO comes clear, but would fall back", "others_that_flew_clear_and_were_taken_out": ["Cl, with 0.22 eV along the normal"], "after_fs": 285, "steps_calculated": 201, "highest_rise_of_its_centre_with_any_ligands_still_near_it_Å": 4.43, "kinetic_energy_along_the_normal_eV": 0.01, "binding_that_remains_eV": 0.16, "spare_eV": -0.08, "gained_by_changes_of_spin_state_eV": 0.07, "drift_of_the_total_energy_%_of_the_kick": -1.3}, {"kick_eV": 22.73, "outcome": "SiO leaves", "others_that_flew_clear_and_were_taken_out": ["Cl, with 0.22 eV along the normal"], "after_fs": 162, "steps_calculated": 120, "highest_rise_of_its_centre_with_any_ligands_still_near_it_Å": 5.73, "kinetic_energy_along_the_normal_eV": 0.88, "binding_that_remains_eV": 0.05, "spare_eV": 0.87, "gained_by_changes_of_spin_state_eV": 0.07, "drift_of_the_total_energy_%_of_the_kick": -0.4}, {"kick_eV": 23.81, "outcome": "SiO leaves", "others_that_flew_clear_and_were_taken_out": ["Cl, with 0.22 eV along the normal"], "after_fs": 130, "steps_calculated": 101, "highest_rise_of_its_centre_with_any_ligands_still_near_it_Å": 5.81, "kinetic_energy_along_the_normal_eV": 1.51, "binding_that_remains_eV": 0.01, "spare_eV": 1.49, "gained_by_changes_of_spin_state_eV": 0.08, "drift_of_the_total_energy_%_of_the_kick": 0.1}, {"kick_eV": 26.12, "outcome": "SiO leaves", "after_fs": 87, "steps_calculated": 78, "highest_rise_of_its_centre_with_any_ligands_still_near_it_Å": 5.06, "kinetic_energy_along_the_normal_eV": 2.7, "binding_that_remains_eV": 0.02, "spare_eV": 2.59, "gained_by_changes_of_spin_state_eV": 0.08, "drift_of_the_total_energy_%_of_the_kick": 0.5}, {"kick_eV": 27.71, "outcome": "SiO leaves", "after_fs": 81, "steps_calculated": 76, "highest_rise_of_its_centre_with_any_ligands_still_near_it_Å": 5.29, "kinetic_energy_along_the_normal_eV": 3.29, "binding_that_remains_eV": 0.11, "spare_eV": 3.03, "gained_by_changes_of_spin_state_eV": 0.09, "drift_of_the_total_energy_%_of_the_kick": 0.7}], "the_slowest_flight_that_left": {"about": "In r²SCAN, after the kick of 22.73 eV. The rise, the kinetic energy and the pull are along the normal, for the centre of mass of the kicked atoms with any ligands that hung on them, less any that have broken away. Their moment is that within the PAW spheres, which hold only part of it.", "columns": ["fs", "rise_Å", "kinetic_energy_eV", "the_cell's_potential_energy_eV", "pull_back_eV_per_Å", "moment_μB"], "rows": [[10.44, 0.53, 6.86, 7.94, 4.56, 0.19], [22.5, 1.03, 4.5, 11.22, 4.58, 0.26], [38.56, 1.52, 1.82, 14.4, 5.97, 0.51], [47.56, 3.3, 1.06, 15.13, -1.78, 0.0], [49.06, 3.34, 1.19, 15.54, -4.65, 0.0], [50.56, 3.39, 1.45, 15.93, -6.8, 0.0], [55.06, 3.55, 2.46, 15.95, -3.42, 0.0], [68.56, 4.04, 0.79, 17.04, 6.29, 0.0], [94.06, 4.54, 1.03, 17.6, 5.4, 0.0], [121.06, 5.03, 1.17, 16.96, 4.45, 0.0], [149.56, 5.54, 1.0, 16.95, 3.93, 0.0]], "hardest_pull_eV_per_Å": 7.66, "at_a_rise_of_Å": 0.28, "as_SiO_comes_clear": {"angle_from_the_normal_deg": 52, "kinetic_energy_of_its_sideways_motion_eV": 1.43, "kinetic_energy_of_its_rotation_and_vibration_eV": 0.76, "kinetic_energy_of_the_slab_eV": 2.14, "largest_move_of_an_atom_of_the_slab_Å": 1.16}}, "least_energy_of_a_particle_that_could_give_the_kick": {"about": "By the kinematics of one elastic head-on collision, from the r²SCAN threshold. They hold only for one direct hit from behind the atom, as by an electron that has crossed a thin foil, and aren't thresholds for a plasma's ions.", "an_ion_eV": {"He": 49.9, "Ne": 22.4, "Ar": 22.5, "Kr": 29.0, "Xe": 37.5}, "an_electron_keV": 228.0}, "tests_of_the_method": {"The frozen removal energy in r²SCAN on a shifted 2×2 mesh": {"eV": 19.58, "difference_eV": 0.0, "difference_%": 0.0}}, "structure": {"about": "In Å, with atoms counted from 0.", "cell": [[12.048, 0.0, 0.0], [-0.184, 12.041, 0.0], [0.0, 0.0, 24.2]], "symbols": ["O", "Si", "Si", "Si", "O", "Si", "O", "O", "O", "O", "O", "O", "O", "O", "O", "O", "Si", "Si", "Si", "Si", "Si", "O", "O", "O", "O", "O", "H", "H", "O", "O", "H", "H", "H", "H", "Si", "Si", "O", "O", "O", "O", "Si", "O", "O", "Si", "O", "Si", "O", "Si", "O", "Si", "Si", "Si", "O", "O", "O", "Si", "Si", "O", "Si", "O", "Si", "Si", "Si", "Si", "O", "O", "O", "O", "Si", "Si", "Si", "Si", "O", "O", "O", "O", "O", "O", "O", "O", "O", "O", "O", "O", "O", "O", "O", "O", "O", "O", "O", "O", "O", "Cl", "H", "H", "H"], "positions": [[8.161, 3.645, 3.092], [6.606, 3.958, 3.436], [6.571, 8.685, 3.449], [0.771, 0.764, 3.654], [7.192, 10.182, 3.744], [9.444, 3.98, 4.027], [5.076, 8.57, 4.086], [7.549, 7.546, 4.092], [5.941, 2.668, 4.148], [2.237, 0.405, 4.21], [6.488, 5.182, 4.481], [9.145, 0.083, 4.704], [11.695, 0.874, 4.784], [9.067, 5.368, 4.81], [3.884, 10.753, 4.875], [9.703, 2.679, 4.951], [7.654, 6.183, 4.968], [7.948, 10.878, 5.0], [10.2, 1.178, 5.301], [4.285, 9.267, 5.312], [3.326, 0.06, 5.346], [8.806, 9.659, 5.647], [2.968, 8.441, 5.835], [6.863, 11.426, 6.101], [5.329, 9.28, 6.562], [2.308, 11.819, 6.685], [5.891, 4.253, 2.189], [6.495, 8.504, 2.0], [0.771, 2.226, 2.933], [0.269, 11.59, 2.618], [10.634, 4.226, 3.212], [2.94, 4.14, 3.884], [1.397, 2.37, 2.221], [11.44, 11.547, 2.236], [2.817, 4.263, 5.37], [5.297, 2.574, 5.646], [4.483, 1.164, 5.667], [2.816, 5.86, 5.552], [4.206, 3.706, 5.973], [7.419, 6.573, 6.503], [2.824, 7.036, 6.639], [6.474, 2.934, 6.725], [10.272, 0.98, 6.895], [9.433, 9.718, 7.139], [11.037, 9.897, 7.22], [1.22, 3.174, 7.827], [9.019, 8.329, 7.811], [7.262, 11.631, 7.67], [9.078, 3.117, 7.674], [5.082, 8.359, 7.906], [7.863, 7.221, 7.898], [7.517, 2.725, 7.943], [1.463, 6.819, 7.493], [7.447, 1.122, 8.125], [8.712, 10.949, 7.899], [2.095, 0.213, 8.202], [11.805, 10.205, 8.618], [6.289, 10.89, 8.721], [0.974, 6.037, 8.837], [0.947, 9.151, 8.936], [3.685, 10.32, 10.002], [6.689, -1.138, 10.343], [1.396, 8.502, 10.375], [10.647, 8.849, 11.014], [4.173, 7.04, 7.566], [10.699, 9.947, 9.791], [8.596, 6.116, 8.795], [1.616, 3.555, 6.269], [10.272, 2.072, 8.09], [8.138, 3.858, 10.671], [9.936, 6.054, 9.72], [9.038, 1.013, 10.865], [11.695, 2.836, 8.04], [2.96, 11.573, 9.251], [4.243, 9.207, 8.973], [7.447, -2.484, 10.893], [6.501, 7.854, 8.537], [8.5, 2.458, 11.384], [2.061, 1.846, 8.292], [7.23, 3.52, 9.335], [-0.659, 5.982, 8.973], [0.606, -0.359, 8.551], [10.028, 0.365, 11.943], [9.983, 7.411, 10.619], [1.521, 4.498, 8.747], [9.892, 1.351, 9.492], [1.626, 6.907, 10.073], [12.208, 8.627, 11.429], [7.693, 0.068, 10.716], [9.566, 4.661, 10.491], [4.949, 10.902, 10.87], [2.637, 9.423, 10.896], [9.778, 9.514, 12.209], [6.956, 4.976, 11.875], [8.816, 9.458, 12.04], [7.108, -3.33, 10.568], [10.041, -0.593, 12.113]], "held_atoms": [0, 1, 2, 3, 4, 5, 6, 7, 8, 9, 10, 11, 12, 13, 14, 15, 16, 17, 18, 19, 20, 21, 22, 23, 24, 25, 26, 27, 28, 29, 30, 31, 32, 33], "kicked_atoms": [69], "direction_of_the_kick": [0, 0, 1], "moves_of_over_0.2_Å_by_the_end_of_the_trial_at_22.73_eV": {"O 39": [-0.02, -0.22, 0.07], "O 41": [0.03, -0.23, -0.15], "Si 45": [-0.16, 0.13, 0.1], "O 46": [0.02, -0.21, -0.2], "O 48": [-0.24, 0.16, 0.36], "Si 51": [-0.28, -0.03, 0.07], "O 53": [0.18, 0.02, -0.13], "O 54": [-0.12, -0.16, 0.1], "O 57": [-0.01, 0.31, 0.13], "Si 58": [-0.01, 0.2, 0.06], "Si 61": [-0.07, 0.36, 0.11], "Si 63": [0.16, 0.38, 0.15], "O 65": [0.1, 0.36, 0.16], "O 66": [0.08, 0.11, 0.25], "Si 68": [-0.15, 0.19, -0.13], "Si 69": [3.24, -3.34, 5.73], "Si 70": [0.11, 0.47, 0.19], "Si 71": [0.13, -0.39, -0.43], "O 72": [-0.2, 0.29, -0.04], "O 74": [0.27, 0.13, 0.14], "O 75": [0.0, 0.57, 0.4], "O 77": [1.98, -1.36, 3.85], "O 78": [-0.19, 0.08, 0.09], "O 79": [-1.02, -0.27, -0.25], "O 80": [0.04, 0.53, 0.02], "O 82": [0.15, 0.06, -0.34], "O 83": [-0.07, 0.59, -0.02], "O 84": [-0.17, 0.12, 0.11], "O 85": [0.15, -0.15, -0.26], "O 87": [0.13, 0.22, 0.1], "O 88": [-0.1, 0.51, 0.0], "O 89": [0.73, 0.75, 0.51], "O 90": [-0.02, 0.18, 0.13], "O 92": [0.32, 0.37, 0.29], "Cl 93": [-1.17, 1.21, 1.09], "H 94": [0.6, -0.1, 0.89], "H 95": [-0.15, 0.59, 0.8], "H 96": [0.04, 0.39, 0.22]}}, "run_times": ["r²SCAN relaxation in VASP (97 atoms): 1,068 s on 16 vCPUs (AMD EPYC).", "single point in VASP (r²SCAN), 9 runs (94 to 97 atoms): 95 to 3,233 s each on 16 vCPUs (AMD EPYC, Intel Xeon).", "single points of a free atom or molecule in VASP, in several spin states (r²SCAN), 6 runs (1 to 2 atoms): 33 to 126 s each on 16 vCPUs (AMD EPYC, Intel Xeon).", "a leg of a r²SCAN trajectory in VASP, 42 runs (97 atoms): 941 to 6,830 s each on 16 vCPUs (AMD EPYC, Intel Xeon).", "single points in VASP (r²SCAN, r²SCAN+rVV10, PBEsol, RPBE), 2 runs (96 to 97 atoms): 228 to 930 s each on 16 vCPUs (AMD EPYC).", "single points of a free atom or molecule in VASP, in several spin states (r²SCAN, r²SCAN+rVV10, PBEsol, RPBE) (1 atoms): 51 s on 16 vCPUs (AMD EPYC).", "r²SCAN single point in VASP, with Bader's charges by critic2 (97 atoms): 188 s on 16 vCPUs (AMD EPYC).", "single points in VASP (r²SCAN, HSE06), 2 runs (96 to 97 atoms): 666 to 1,424 s each on 16 vCPUs (AMD EPYC).", "single points of a free atom or molecule in VASP, in several spin states (r²SCAN, HSE06) (1 atoms): 46 s on 16 vCPUs (AMD EPYC)."]}